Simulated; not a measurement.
{"formula": "TaNi3", "space_group": "I4/mmm", "property": "optical response and colour of a metal", "method": {"name": "r²SCAN", "program": "dft", "known_error": "In our tests on 21 metals, its reflectance near 633 nm missed the measured one by 4 percentage points in the median, but by 19 to 28 in copper, TiN and AuAl₂, and in an earlier test by 38 in VN."}, "notes": ["The spectrum is that of independent particles, without local fields or spin–orbit coupling. The free electrons' damping isn't calculated, but taken as 0.1 eV. The transitions between bands are smeared by 0.1 eV, and their lifetimes, which would smooth peaks and dips, are left out.", "A reflectance is a flat surface's at normal incidence, and the colour is that of its mirror reflection in daylight. They and ε are means over polarisations. The film is free-standing and has that mean ε, and the sunlight is AM1.5G. The sphere is far smaller than the wavelength, and a value for a range is a mean over photon energy.", "The lowest plasmon is taken as the first energy at which ε₁ rises through zero with an ε₂ under 2, or under 5 if that zero is sharp. The strongest peak of energy loss can lie far higher. Over 8 eV ε₁ often grazes zero, so the plasmon can be many eV wide, and another zero could have counted. Its energy hasn't been tested against measurement."], "structure": {"cell": {"a": 3.599, "c": 7.416}, "sites": [["Ta", "2a", 0, 0, 0], ["Ni", "2b", 0, 0, 0.5], ["Ni", "4d", 0, 0.5, 0.25]], "relaxed_in": "r²SCAN", "starting_structure": "a measured one from the Crystallography Open Database"}, "values": {"unscreened_plasma_energy_of_free_electrons_eV": 4.33, "least_unscreened_plasma_energy_over_polarisations_eV": 4.03, "polarisation_of_plasmon_and_onset": "none, as they are those of the mean ε", "lowest_plasmon_eV": 10.19, "interband_onset_eV": 0.48, "reflectance_percent": {"450 nm": 59, "550 nm": 56, "633 nm": 54, "650 nm": 53}, "permittivity_at_633_nm": {"ε1": 19, "ε2": 27}, "interband_ε2": {"0.5 eV": 1.4, "0.75 eV": 14, "1 eV": 21, "1.25 eV": 22, "1.5 eV": 26, "2 eV": 28, "3 eV": 27, "5 eV": 12}, "colour_CIELAB": {"L*": 80, "a*": 0, "b*": -3, "C*": 3}, "sunlight_absorbed_by_an_opaque_piece_percent": 45, "daylight_through_a_10_nm_film_percent": 13, "width_of_hyperbolic_range_eV": 0.0, "absorption_of_a_small_sphere_in_water_um2_per_um3": {"400 to 700 nm": 7.2, "700 to 1350 nm": 3.3}, "mean_interband_ε2_from_800_to_2500_nm": 18}, "ground_state": {"method": "r²SCAN", "program": "dft", "energy_above_hull_meV_per_atom": 0, "magnetic_order": "none"}, "notes_on_the_results": {"notes": ["The free electrons' plasma energy is 4.33 eV (4.5 across c and 4.0 along c). The mean ε₁ first rises through zero at 0.64 eV, but with an ε₂ of 13 that is too damped to count as a plasmon. The lowest zero that is sharp, or has little loss, is the plasmon at 10.19 eV.", "Up to 8 eV, the mean ε₂ of the transitions between bands has a local peak of 33 at 2.5 eV. It first reaches 1 at 0.48 eV. A clear window, in which it stays under 1 just above the plasmon, is looked for only where the plasmon lies under 5 eV.", "At 633 nm, depending on the polarisation, it reflects 56% across c and 49% along c, a contrast of 7 points.", "Between 0.5 and 5 eV, a small sphere of it in water absorbs with its most prominent peak at 0.64 eV, where its cross-section for each volume is 4.9 μm² per μm³ and ε is −4.2 + 11i for the polarisation that absorbs most. By 5 eV that cross-section has risen further, to 42. The sphere's plasmon needs ε₁ near −3.5 and a small ε₂.", "From 2.78 eV to 3.65 eV, ε₁ is negative for one polarisation and positive for another, and that is the widest of several such stretches. But to count as hyperbolic it has to be larger in size than ε₂ in both, and no such range is 0.05 eV wide. Within that stretch it comes nearest at 3.02 eV, where ε is −7.0 + 25i across c and 8.6 + 30i along c."]}, "run_times": {"this_property": ["r²SCAN single point with independent-particle optics (4 atoms, 1,152 k-points, 37 empty bands): 15 min on 4 vCPUs (Intel Xeon)."]}}